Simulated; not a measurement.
{"formula": "Ag5InGa2", "space_group": "Immm", "property": "optical response and colour of a metal", "method": {"name": "r²SCAN", "program": "dft", "known_error": "In our tests on 21 metals, its reflectance near 633 nm missed the measured one by 4 percentage points in the median, but by 19 to 28 in copper, TiN and AuAl₂, and in an earlier test by 38 in VN."}, "notes": ["The spectrum is that of independent particles, without local fields or spin–orbit coupling. The free electrons' damping isn't calculated, but taken as 0.1 eV. The transitions between bands are smeared by 0.1 eV, and their lifetimes, which would smooth peaks and dips, are left out.", "A reflectance is a flat surface's at normal incidence, and the colour is that of its mirror reflection in daylight. They and ε are means over polarisations. The film is free-standing and has that mean ε, and the sunlight is AM1.5G. The sphere is far smaller than the wavelength, and a value for a range is a mean over photon energy.", "r²SCAN puts the filled d bands of Ag too high, so any transitions from them begin too low, in a true metal by some tenths of an eV.", "The lowest plasmon is taken as the first energy at which ε₁ rises through zero with an ε₂ under 2, or under 5 if that zero is sharp. The strongest peak of energy loss can lie far higher. Over 8 eV ε₁ often grazes zero, so the plasmon can be many eV wide, and another zero could have counted. Its energy hasn't been tested against measurement."], "structure": {"cell": {"a": 2.97, "b": 8.818, "c": 10.928}, "sites": [["Ag", "2a", 0, 0, 0], ["Ag", "8l", 0, 0.2629, 0.3675], ["In", "2d", 0.5, 0, 0.5], ["Ga", "4i", 0, 0, 0.2429]], "relaxed_in": "r²SCAN", "starting_structure": "a calculated one from the Alexandria database"}, "values": {"unscreened_plasma_energy_of_free_electrons_eV": 7.1, "least_unscreened_plasma_energy_over_polarisations_eV": 6.95, "polarisation_of_plasmon_and_onset": "none, as they are those of the mean ε", "lowest_plasmon_eV": 10.24, "interband_onset_eV": null, "reflectance_percent": {"450 nm": 77, "550 nm": 78, "633 nm": 80, "650 nm": 80}, "permittivity_at_633_nm": {"ε1": -25, "ε2": 16}, "interband_ε2": {"0.5 eV": 116, "0.75 eV": 69, "1 eV": 48, "1.25 eV": 44, "1.5 eV": 28, "2 eV": 15, "3 eV": 6.8, "5 eV": 3.5}, "plasmonic_quality_−ε1/ε2_at_633_nm": 1.5, "colour_CIELAB": {"L*": 91, "a*": 0, "b*": 1, "C*": 1}, "sunlight_absorbed_by_an_opaque_piece_percent": 19, "daylight_through_a_10_nm_film_percent": 22, "width_of_hyperbolic_range_eV": 0.0, "absorption_of_a_small_sphere_in_water_um2_per_um3": {"400 to 700 nm": 11, "700 to 1350 nm": 2.1}, "mean_interband_ε2_from_800_to_2500_nm": 56}, "ground_state": {"method": "r²SCAN", "program": "dft", "energy_above_hull_meV_per_atom": 56, "magnetic_order": "none"}, "notes_on_the_results": {"notes": ["The free electrons' plasma energy is 7.10 eV (7.0 along a, 7.0 along b and 7.4 along c). With the transitions between bands, the lowest plasmon lies at 10.24 eV, where the mean ε₁ rises through zero and ε₂, with the free electrons' part, is 1.5.", "The mean ε₂ of the transitions between bands is already over 1 at 0.3 eV, the lowest energy that is looked at, so no onset is given. A clear window, in which it stays under 1 just above the plasmon, is looked for only where the plasmon lies under 5 eV.", "At 633 nm, by axis, ε is −32 + 15i along a, −13 + 17i along b and −28 + 17i along c. Depending on the polarisation, it reflects 87% along a, 69% along b and 83% along c, a contrast of 17 points by the unrounded values.", "The absorption of a small sphere of it in water has no strong, clear peak between 0.5 and 5 eV, but rises to 143 μm² per μm³ by 5 eV. The sphere's plasmon needs ε₁ near −3.5 and a small ε₂."]}, "run_times": {"this_property": ["r²SCAN single point with independent-particle optics (8 atoms, 432 k-points, 216-point k-mesh for the optics, 111 bands, k·p interpolation between the k-points): 73 s on 4 vCPUs (AMD EPYC)."]}}